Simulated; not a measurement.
{"formula": "AgCu3Co4O12", "space_group": "Im-3", "property": "relaxed structure and formation energy", "method": {"name": "r²SCAN+U (U = 3 eV on Cu and 2.3 eV on Co)", "program": "dft", "known_error": "On oxides, oxysalts and halides of mono- and divalent Cu in our tests, each left out of the fit of its elements' energies, it missed measured formation enthalpies by 0.02 eV per atom on average. Its competing phases and elements may have used any of our builds. Put on one zero, their energies agreed within 0.13 meV per atom in nine of ten, but about one magnetic run in fifty ended in another state."}, "notes": ["A learned potential took the relaxation's first steps, and DFT finished it. No distortion of lower symmetry was looked for, except any that an order of spins or orbitals brings, so the crystal may be unstable against one.", "The hull is built from a list of measured and predicted phases of these elements, in the same method. Most of those were relaxed by a learned potential and then loosely by DFT, which in a few left the potential's cell as it was.", "The energies of the metals with a U, and of O₂, F₂ and Cl₂, each have a shift that is fitted to measured formation enthalpies.", "The states at the Fermi level are averaged over about 0.1 eV.", "The formation energy is relative to fcc Ag, Cu's fitted energy, Co's fitted energy and O₂'s fitted energy.", "Our list of phases has no other structure of this formula, so none was compared.", "r²SCAN+U can choose the wrong magnetic order, or give one to a crystal that really has none."], "caution": "Some of these results are doubtful; see the notes after them.", "structure": {"cell": {"a": 7.095}, "sites": [["Ag", "2a", 0, 0, 0], ["Cu", "6b", 0, 0.5, 0.5], ["Co", "8c", 0.25, 0.25, 0.25], ["O", "24g", 0, 0.1774, 0.3114]], "relaxed_in": "r²SCAN+U (U = 3 eV on Cu and 2.3 eV on Co)", "before_relaxation": {"source": "a calculated one from the Alexandria database", "space_group": "Im-3", "cell": {"a": 7.264}, "sites": [["Ag", "2a", 0, 0, 0], ["Cu", "6b", 0, 0.5, 0.5], ["Co", "8c", 0.25, 0.25, 0.25], ["O", "24g", 0, 0.1771, 0.3137]]}}, "values": {"formation_energy_eV_per_atom": -0.755, "energy_above_hull_meV_per_atom": 134, "band_gap_eV": 0.0, "states_at_fermi_level_per_eV_per_atom": 0.53, "unenhanced_sommerfeld_coefficient_mJ_per_K2_per_mol_of_atoms": 1.24, "density_g_per_cm3": 6.75, "volume_Å3_per_atom": 8.93, "magnetic_order": "ferromagnetic", "kind_of_order_is_decided_in_this_method": true, "net_moment_μB_per_formula_unit": 2.0, "dimensions_of_bonding": 3, "is_polar": false, "nearest_neighbours_Å": {"Cu–O": 1.84, "Co–O": 1.9, "Ag–O": 2.54}, "neighbours": {"Ag": "12 O at 2.54 Å [AgO₁₂ icosahedron]", "Cu": "8 O (4 at 1.84 and 4 at 2.65 Å) [CuO₄ square, angles 86 to 94°; 4 more O at 3.18 Å]", "Co": "6 O at 1.90 Å [CoO₆ octahedron]", "O": "2 Cu at 1.84 and 2.65 Å, 2 Co at 1.90 Å and 1 Ag at 2.54 Å"}, "shortest_distances_of_other_pairs_Å": {"Ag–Co": 3.07, "Cu–Co": 3.07, "Ag–Cu": 3.55, "Cu–Cu": 3.55, "Co–Co": 3.55}, "lowest_mixture_of_other_formulas": [{"formula": "Co3O4", "space_group": "Fd-3m", "share_of_atoms": 0.35, "formation_energy_eV_per_atom": -1.309, "structure_is_from": "the Materials Project"}, {"formula": "CuO", "space_group": "C2/c", "share_of_atoms": 0.3, "formation_energy_eV_per_atom": -0.813, "structure_is_from": "the Materials Project"}, {"formula": "AgCoO2", "space_group": "P6_3/mmc", "share_of_atoms": 0.2, "formation_energy_eV_per_atom": -0.935, "structure_is_from": "the Materials Project"}, {"formula": "O2", "share_of_atoms": 0.15}], "energy_above_that_mixture_meV_per_atom": 134}, "notes_on_the_results": {"notes": ["Through its 12 O, Ag shares faces with 8 Co, edges with 6 Cu, and corners with 12 Cu. Through its 8 O, Cu shares edges with 2 Ag, 4 Cu and 8 Co, and corners with 4 Ag. Through its 6 O, Co shares faces with 2 Ag, edges with 6 Cu, and corners with 6 Co (Co–O–Co 138°).", "In its magnetic order, a distortion strains the crystal by up to 0.2% and shifts atoms by up to 0.01 Å, which is averaged out in the structure that is given. Before that averaging, Ag has 12 O (4 at 2.53 and 8 at 2.55 Å).", "Occupations of the d shells' natural orbitals, out of 1 for each spin, with U = 2.3 eV on Co and 3 eV on Cu: Cu, majority 0.99 × 3, 0.98, 0.65 and minority 0.99 × 3, 0.98, 0.62; Co, majority 0.99, 0.98 × 2, 0.33 × 2 and minority 0.97, 0.96 × 2, 0.36, 0.34.", "The crystal comes out as a metal with its U, which suits insulators: a U favours moments, and an order of charges or orbitals that would open a gap can be missed."]}, "run_times": {"relaxation_and_ground_state": ["The learned potential PET-OMat, first guess at the structure, which DFT may not use (20 atoms): 8 s on 4 vCPUs (Intel Xeon).", "r²SCAN+U single point, 30 runs (20 atoms): from 22 s (108 k-points, light settings) to 2.0 min (4×4×4 k-mesh, spin-polarised) on 4 vCPUs (Intel Xeon), summing to 24 min.", "r²SCAN+U single point, 3 runs (20 atoms, 108 k-points, spin-polarised, light settings): 15 to 28 s each on 16 vCPUs (Intel Xeon), summing to 66 s.", "r²SCAN+U search for the lowest filling of the orbitals, 2 runs (20 atoms, spin-polarised, light settings): 7.8 min (16 k-points) and 14 min (3×3×3 k-mesh) on 4 vCPUs (Intel Xeon).", "r²SCAN+U relaxation, 7 runs (20 atoms): from 25 s (6×6×6 k-mesh, 7 steps) to 2.3 min (6×6×6 k-mesh, spin-polarised, 5 steps) on 16 vCPUs (Intel Xeon), summing to 9.9 min.", "r²SCAN+U single point with band energies, 2 runs (20 atoms, 500 k-points, spin-polarised): 29 s (bands at 5 k-points) and 64 s (bands at 249 k-points) on 16 vCPUs (Intel Xeon).", "Together these used 6.4 vCPU-hours."]}}